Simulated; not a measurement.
{"formula": "KPH2S2", "space_group": "C2/c", "property": "band gap", "method": {"name": "HSE06, without phonons or spin–orbit coupling, but for the values that name the coupling", "program": "dft", "known_error": "In our tests on crystals other than halides to which it gave 4 to 6 eV, HSE06 missed 14 measured band gaps by 0.4 eV on average, nearly always too narrow, and 28 edges of absorption by as much, either way."}, "notes": ["HSE06's band edges were sought on its k-mesh, at points where the ground state's bands lie at or near their edges, and where its own levels pointed to a narrower gap. So a place that symmetry doesn't fix is usually taken from those bands, and is only rough.", "Coordinates of k are in the reciprocal axes of the conventional cell."], "caution": "The crystal's structure or ground state is in some doubt; see the notes after the results.", "values": {"band_gap_eV": 4.57, "gap_type": "indirect", "valence_top_at": "near k = (0.71, 0, −0.18)", "conduction_bottom_at": "zone-boundary point k = (1, 0, −0.5)", "least_direct_gap_eV": 4.68, "least_direct_gap_at": "zone-boundary point k = (0, 1, 0)", "band_gap_with_spin_orbit_eV": 4.56}, "structure": {"cell": {"a": 9.005, "b": 8.418, "c": 7.9, "beta": 117.35}, "sites": [["K", "4e", 0, 0.1096, 0.25], ["P", "4e", 0, 0.6623, 0.25], ["H", "8f", 0.0892, 0.4442, 0.9013], ["S", "8f", 0.1629, 0.2153, 0.6949]], "relaxed_in": "r²SCAN", "starting_structure": "a calculated one, made by putting other elements into a structure from the Materials Project or the Crystallography Open Database and relaxing it with the learned potential PET-OMat"}, "ground_state": {"method": "r²SCAN", "program": "dft", "energy_above_hull_meV_per_atom": 0, "band_gap_eV": 3.86, "magnetic_order": "none"}, "notes_on_the_results": {"notes": ["At their nearest, the two edges' k-points lie 0.27 Å⁻¹ apart.", "The gap with spin–orbit coupling is HSE06's, less the 0.01 eV that the coupling takes from the gap in r²SCAN on this structure.", "The remaining notes are on the crystal's structure and ground state.", "The crystal's relaxation moved far from the starting structure."]}, "run_times": {"this_property": ["HSE06 single point with band energies (12 atoms, 3×3×3 k-mesh, bands at 7 k-points): 13 s on 16 vCPUs (Intel Xeon).", "r²SCAN+SOC single point with band energies (12 atoms, 36 k-points, with a search for the band edges over many further k-points): 11 s on 16 vCPUs (Intel Xeon).", "Together these used 6.4 vCPU-minutes.", "Of these, the runs added for a study of the band edges with spin–orbit coupling (methods run: r²SCAN+SOC) used 2.9 vCPU-minutes.", "A calculation may also rest on runs that weren't added for it."]}}